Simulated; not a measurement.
{"formula": "Na3Zn2RuO6", "space_group": "C2/m", "property": "relaxed structure and formation energy", "method": {"name": "r²SCAN", "program": "dft", "known_error": "On oxides and halides in our tests, it missed measured formation enthalpies by 0.07 eV per atom and volumes by 1% on average. Its competing phases and elements may have used any of our builds. Put on one zero, their energies agreed within 0.13 meV per atom in nine of ten, but about one magnetic run in fifty ended in another state."}, "notes": ["A learned potential took the relaxation's first steps, and DFT finished it. No distortion of lower symmetry was looked for, except any that an order of spins or orbitals brings, so the crystal may be unstable against one.", "The hull is built from a list of measured and predicted phases of these elements, in the same method. Most of those were relaxed by a learned potential and then loosely by DFT, which in a few left the potential's cell as it was.", "In our tests the cohesive energies of 22 transition metals missed by 0.4 eV per atom on average, and a compound carries its elements' errors in proportion.", "A label such as Na1 counts that element's sites, in the structure's order.", "The formation energy is relative to bcc Na, hcp Zn, hcp Ru and O₂ molecules.", "Our list of phases has no other structure of this formula, so none was compared.", "Its gap is called direct or indirect in the zone of the magnetic cell, which is twice as large as the crystal's primitive cell and folds its bands.", "The calculation leaves out spin–orbit coupling, which is strong on Ru, and can change or remove the moments, and with them the order and any gap.", "r²SCAN can choose the wrong magnetic order, or give one to a crystal that really has none."], "caution": "Some of these results are doubtful; see the notes after them.", "structure": {"cell": {"a": 5.318, "b": 9.206, "c": 5.576, "beta": 108.65}, "sites": [["Na", "2a", 0, 0, 0], ["Na", "4g", 0, 0.3283, 0], ["Zn", "4h", 0, 0.1665, 0.5], ["Ru", "2d", 0, 0.5, 0.5], ["O", "4i", 0.2579, 0, 0.704], ["O", "8j", 0.2244, 0.3442, 0.7059]], "relaxed_in": "r²SCAN", "before_relaxation": {"source": "a calculated one from the Alexandria database", "space_group": "C2/m", "cell": {"a": 5.41, "b": 9.357, "c": 5.67, "beta": 108.73}, "sites": [["Na", "2a", 0, 0, 0], ["Na", "4g", 0, 0.329, 0], ["Zn", "4h", 0, 0.1666, 0.5], ["Ru", "2d", 0, 0.5, 0.5], ["O", "4i", 0.2577, 0, 0.7034], ["O", "8j", 0.224, 0.3442, 0.7058]]}}, "values": {"formation_energy_eV_per_atom": -1.593, "energy_above_hull_meV_per_atom": 18, "cohesive_energy_eV_per_atom": 4.05, "band_gap_eV": 1.26, "gap_is_direct": false, "least_direct_gap_eV": 1.28, "density_g_per_cm3": 5.09, "volume_Å3_per_atom": 10.78, "magnetic_order": "antiferromagnetic", "kind_of_order_is_decided_in_this_method": true, "net_moment_μB_per_formula_unit": 0.0, "dimensions_of_bonding": 3, "is_polar": false, "nearest_neighbours_Å": {"Ru–O": 1.97, "Zn–O": 2.13, "Na–O": 2.31}, "neighbours": {"Na1": "6 O (4 at 2.31 and 2 at 2.46 Å) [NaO₆ octahedron, angles 77 to 103°]", "Na2": "6 O (2 at 2.32, 2 at 2.35 and 2 at 2.41 Å) [NaO₆ octahedron, angles 76 to 101°]", "Zn": "6 O at 2.13 Å [ZnO₆ octahedron, angles 80 to 97°]", "Ru": "6 O (2 at 1.97 and 4 at 1.98 Å) [RuO₆ octahedron]", "O1": "1 Ru at 1.97 Å, 2 Zn at 2.13 Å and 3 Na (2 at 2.35 and 1 at 2.46 Å)", "O2": "1 Ru at 1.98 Å, 2 Zn at 2.13 Å and 3 Na (1 at 2.31, 1 at 2.32 and 1 at 2.41 Å)"}, "shortest_distances_of_other_pairs_Å": {"Na–Na": 3.02, "Zn–Zn": 3.07, "Zn–Ru": 3.07, "Na–Zn": 3.16, "Na–Ru": 3.18}, "lowest_mixture_of_other_formulas": [{"formula": "Na3RuO4", "space_group": "C2/m", "share_of_atoms": 0.667, "formation_energy_eV_per_atom": -1.598, "structure_is_from": "the Materials Project"}, {"formula": "ZnO", "space_group": "P6_3mc", "share_of_atoms": 0.333, "formation_energy_eV_per_atom": -1.636, "structure_is_from": "the Materials Project"}], "energy_above_that_mixture_meV_per_atom": 18}, "notes_on_the_results": {"notes": ["Through its 6 O, each Na shares edges with 6 Na, 4 Zn and 2 Ru, and corners with 4 Zn and 2 Ru. Through its 6 O, Zn shares edges with 6 Na, 3 Zn and 3 Ru, and corners with 6 Na. Through its 6 O, Ru shares edges with 6 Na and 6 Zn, and corners with 6 Na.", "A non-collinear magnetic order, of which none was calculated, is likely to be lower.", "Without a U, the gap in r²SCAN of a compound with moments on an open d shell can be several times too narrow."]}, "run_times": {"relaxation_and_ground_state": ["The learned potential PET-MAD, first guess at the structure, which DFT may not use (12 atoms): 7 s on 4 vCPUs (AMD EPYC).", "r²SCAN single point, 6 runs (12 atoms): from 8 s (160 k-points, light settings) to 22 s (180 k-points, spin-polarised, light settings) on 4 vCPUs (Intel Xeon), summing to 88 s.", "r²SCAN single point, 8 runs (spin-polarised): from 6 s (24 atoms, 90 k-points, light settings) to 27 s (24 atoms, 168 k-points) on 16 vCPUs, summing to 85 s.", "r²SCAN relaxation, 2 runs (spin-polarised): 13 s (12 atoms, 160 k-points, 6 steps) and 28 s (24 atoms, 40 k-points, 5 steps) on 16 vCPUs (Intel Xeon).", "r²SCAN single point with band energies, 2 runs (24 atoms, 168 k-points, spin-polarised): 32 s (bands at 44 k-points) and 88 s (bands at 145 k-points) on 16 vCPUs (Intel Xeon).", "Together these used 72 vCPU-minutes."]}}